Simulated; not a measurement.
{"formula": "Cu3NbTe3Se", "space_group": "R3m", "property": "effective masses", "method": {"name": "r²SCAN+rVV10 without spin–orbit coupling or phonons, as the bare bands' conductivity masses, averaged over each edge's carriers at 300 K", "program": "The DFT code and BoltzTraP2 26.3.1", "known_error": "In our tests against HSE06 with spin–orbit coupling, r²SCAN's mean masses were 8% off for the electrons of 12 semiconductors and 13% off for the holes of nine, which were mostly too light."}, "notes": ["A carrier's mass is the harmonic mean over directions.", "The distance to the next band is the least at one k-point, among the states within 0.1 eV of the edge.", "Spin–orbit coupling on its heavy atoms can change the masses markedly.", "Coordinates of k are in the reciprocal axes of the conventional cell.", "The remaining notes are on the crystal's structure and ground state.", "r²SCAN+rVV10 puts Cu's and Ag's filled d levels too high, so such a compound's gap is typically 0.6 to 1.1 eV too narrow, and can close."], "structure": {"cell": {"a": 8.211, "c": 10.215}, "sites": [["Cu", "9b", 0.1641, 0.8359, 0], ["Nb", "3a", 0, 0, 0.1675], ["Te", "9b", 0.1757, 0.8243, 0.2538], ["Se", "3a", 0, 0, 0.9278]], "relaxed_in": "r²SCAN+rVV10", "starting_structure": "a calculated one from the Open Quantum Materials Database"}, "values": {"electron_mass_mₑ": 1.0, "electron_masses_by_direction_mₑ": {"in the ab plane": 1.0, "along c": 1.1}, "electron_density_of_states_mass_mₑ": 2.3, "effective_density_of_conduction_states_at_300_K_per_cm3": 8.8e+19, "conduction_bottom_at": "zone-boundary point k = (0.5, 0, 0.5)", "distance_to_the_next_conduction_band_eV": 0.43, "hole_mass_mₑ": 0.46, "hole_masses_by_direction_mₑ": {"in the ab plane": 0.39, "along c": 0.76}, "hole_density_of_states_mass_mₑ": 0.45, "effective_density_of_valence_states_at_300_K_per_cm3": 7.5e+18, "valence_top_at": "zone-boundary point k = (0, 0, 1.5)", "distance_to_the_next_valence_band_eV": 0.13}, "ground_state": {"method": "r²SCAN+rVV10", "program": "dft", "energy_above_hull_meV_per_atom": 2, "magnetic_order": "none"}, "run_times": {"this_property": ["r²SCAN+rVV10 single point with band energies, 2 runs (8 atoms, 54 k-points): 12 s (bands at 31 k-points) and 16 s (bands at 35 k-points) on 4 vCPUs (AMD EPYC).", "r²SCAN+rVV10 single point with band energies, 4 runs (8 atoms, 54 k-points): from 15 s (bands at 214 k-points) to 17 s (bands at 320 k-points) on 16 vCPUs (AMD EPYC), summing to 63 s.", "BoltzTraP2, band interpolation and Boltzmann transport (8 atoms, 6 bands, 494 irreducible k-points): 18 s on 4 vCPUs (AMD EPYC).", "Together these used 20 vCPU-minutes."]}}